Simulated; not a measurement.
{"formula": "Sc2ZrAl", "space_group": "I-4m2", "property": "optical response and colour of a metal", "method": {"name": "r²SCAN", "program": "dft", "known_error": "In our tests on 21 metals, its reflectance near 633 nm missed the measured one by 4 percentage points in the median, but by 19 to 28 in copper, TiN and AuAl₂, and in an earlier test by 38 in VN."}, "notes": ["The spectrum is that of independent particles, without local fields or spin–orbit coupling. The free electrons' damping isn't calculated, but taken as 0.1 eV. The transitions between bands are smeared by 0.1 eV, and their lifetimes, which would smooth peaks and dips, are left out.", "A reflectance is a flat surface's at normal incidence, and the colour is that of its mirror reflection in daylight. They and ε are means over polarisations. The film is free-standing and has that mean ε, and the sunlight is AM1.5G. The sphere is far smaller than the wavelength, and a value for a range is a mean over photon energy.", "These are the figures of the magnetic order that is given, and can change much with that order. The plasma energy and colour can be far off if the moments are false. Its magnetic order, with its orbitals, has less symmetry than the structure, and so adds to any difference between polarisations. Domains, or warmth, would average that part out.", "The lowest plasmon is taken as the first energy at which ε₁ rises through zero with an ε₂ under 2, or under 5 if that zero is sharp. The strongest peak of energy loss can lie far higher. Over 8 eV ε₁ often grazes zero, so the plasmon can be many eV wide, and another zero could have counted. Its energy hasn't been tested against measurement.", "The remaining notes are on the crystal's structure and ground state.", "r²SCAN can give a metal moments that are too large, or that the real one lacks, and can choose the wrong order."], "caution": "The crystal's structure or ground state is in some doubt; see the notes after the results.", "values": {"unscreened_plasma_energy_of_free_electrons_eV": 1.99, "polarisation_of_plasmon_and_onset": "none, as they are those of the mean ε", "lowest_plasmon_eV": 14.14, "interband_onset_eV": null, "reflectance_percent": {"450 nm": 56, "550 nm": 59, "633 nm": 60, "650 nm": 60}, "permittivity_at_633_nm": {"ε1": -3.1, "ε2": 25}, "interband_ε2": {"0.5 eV": 67, "0.75 eV": 43, "1 eV": 30, "1.25 eV": 32, "1.5 eV": 31, "2 eV": 24, "3 eV": 12, "5 eV": 5.7}, "plasmonic_quality_−ε1/ε2_at_633_nm": 0.12, "colour_CIELAB": {"L*": 81, "a*": 0, "b*": 3, "C*": 3}, "sunlight_absorbed_by_an_opaque_piece_percent": 42, "daylight_through_a_10_nm_film_percent": 21, "width_of_hyperbolic_range_eV": null, "absorption_of_a_small_sphere_in_water_um2_per_um3": {"400 to 700 nm": 16, "700 to 1350 nm": 4.2}, "mean_interband_ε2_from_800_to_2500_nm": 37}, "structure": {"cell": {"a": 4.328, "c": 9.206}, "sites": [["Sc", "2a", 0, 0, 0], ["Sc", "2c", 0, 0.5, 0.25], ["Zr", "2b", 0, 0, 0.5], ["Al", "2d", 0, 0.5, 0.75]], "relaxed_in": "r²SCAN", "starting_structure": "a calculated one from the Alexandria database"}, "ground_state": {"method": "r²SCAN", "program": "dft", "energy_above_hull_meV_per_atom": 66, "magnetic_order": "antiferromagnetic"}, "notes_on_the_results": {"notes": ["The free electrons' plasma energy is 1.99 eV (1.9 across c and 2.1 along c). The mean ε₁ first rises through zero at 0.16 eV, but with an ε₂ of 134 that is too damped to count as a plasmon. The lowest zero that is sharp, or has little loss, is the plasmon at 14.14 eV.", "Up to 8 eV, the mean ε₂ of the transitions between bands has a local peak of 7.9 at 6.5 eV. It is already over 1 at 0.3 eV, the lowest energy that is looked at, so no onset is given. A clear window, in which it stays under 1 just above the plasmon, is looked for only where the plasmon lies under 5 eV.", "At 633 nm, depending on the polarisation, the reflectance runs from 58 to 62%, a contrast of 4 points.", "The absorption of a small sphere of it in water has no strong, clear peak between 0.5 and 5 eV, but rises to 80 μm² per μm³ by 5 eV. The sphere's plasmon needs ε₁ near −3.5 and a small ε₂.", "From 0.47 eV to 0.90 eV, ε₁ is negative for one polarisation and positive for another, and that is the widest of several such stretches. But to count as hyperbolic it has to be larger in size than ε₂ in both, and no such range is 0.05 eV wide. Within that stretch it comes nearest at 0.52 eV, where ε is 11 + 64i across c and −2.9 + 72i along c.", "The order of its spins splits polarisations that the structure makes alike, so its contrast between polarisations and any hyperbolic range may owe something to that order, and aren't given as values.", "The remaining notes are on the crystal's structure and ground state.", "In its magnetic order, a distortion strains the crystal by up to 0.5% and shifts atoms by up to 0.01 Å, which is averaged out in the structure that is given."]}, "run_times": {"this_property": ["r²SCAN single point with independent-particle optics (8 atoms, 1,600 k-points, 800-point k-mesh for the optics, 118 bands, k·p interpolation between the k-points, spin-polarised): 3.5 min on 16 vCPUs (Intel Xeon)."]}}